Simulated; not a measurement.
{"formula": "CaCrO4", "space_group": "Cmcm", "property": "band gap under pressure", "method": {"name": "r²SCAN, from cells of slightly less and more volume with the shape and atoms relaxed, at 0 K", "program": "dft", "known_error": "In our tests of r²SCAN on nine mostly stiff crystals without moments, the gap's dE/d ln V was on average 1.0 eV from the measured one and its dE/dP 7 meV per GPa, though a soft crystal's error per GPa can be many times that."}, "notes": ["The remaining notes are on the crystal's structure and ground state.", "In a chromate or an alkali metal's vanadate, the gap in r²SCAN can be too wide, as four were by 15 to 23% in our tests."], "caution": "Some of these results are doubtful; see the notes after them.", "structure": {"cell": {"a": 5.674, "b": 8.735, "c": 7.357}, "sites": [["Ca", "4a", 0, 0, 0], ["Cr", "4c", 0, 0.3657, 0.25], ["O", "8f", 0, 0.2611, 0.0689], ["O", "8g", 0.2416, 0.474, 0.25]], "relaxed_in": "r²SCAN", "starting_structure": "a guess, made by putting other elements into another crystal's structure, and relaxing or resizing it with learned potentials"}, "values": {"gap_slope_with_pressure_meV_per_GPa": 9.5, "gap_slope_with_log_volume_eV": -0.39, "least_direct_gap_slope_with_log_volume_eV": -0.61, "hydrostatic_bulk_modulus_GPa": 40.5}, "measured": ["Measured on CaCrO4 (I41/amd): bulk modulus 103.7 GPa (powder, energy-dispersive X-ray diffraction in a diamond anvil cell).", "Measured on CaCrO4 (I41/amd): bulk modulus 103.7 GPa."], "ground_state": {"method": "r²SCAN", "program": "dft", "energy_above_hull_meV_per_atom": 41, "band_gap_eV": 3.04, "magnetic_order": "none"}, "notes_on_the_results": {"notes": ["With 2% less and more volume (steps of 0.02 in ln V), and the shape and atoms relaxed, the pressure changes by +0.82 and −0.80 GPa, which is a bulk modulus of 40.5 GPa. Each 1% of volume changes a by 0.09%, b by 0.66% and c by 0.25%.", "The r²SCAN gap changes by +7 meV when squeezed and by −8 meV when stretched, so dE/d ln V is −0.39 eV and dE/dP is 9.5 meV per GPa.", "The least direct gap changes by +13 meV when squeezed and by −12 meV when stretched, so its dE/d ln V is −0.61 eV and its dE/dP is 15.0 meV per GPa.", "A slope of under 1 eV in the volume is within the method's error, so even its sign is unsure.", "The remaining notes are on the crystal's structure and ground state.", "The crystal lies 41 meV per atom above another structure of this formula, a measured one (COD 1010939) in space group I4_1/amd."]}, "run_times": {"this_property": ["r²SCAN relaxation in a fixed cell, 6 runs (12 atoms, 245 k-points): from 6 s (1 step) to 15 s (5 steps) on 16 vCPUs, summing to 60 s.", "r²SCAN single point with band energies, 3 runs (12 atoms, 48 k-points): from 12 s (bands at 47 k-points) to 12 s (bands at 41 k-points) on 4 vCPUs (AMD EPYC), summing to 36 s.", "Together these used 18 vCPU-minutes."]}}